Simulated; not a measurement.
{"formula": "Y2InTe4", "space_group": "Fd-3m", "property": "orbital make-up of the electronic states", "method": {"name": "r²SCAN+rVV10, with Löwdin's projections of the states", "program": "our DFT code", "known_error": "In our tests on 61 crystals, our DFT code and VASP agreed within 0.05 eV on a centre and 1 point on a share nine times in ten, but another choice of orbitals often changes a share by 10 to 60% of itself, and typically moves a centre by 0.1 eV, or by 0.3 for an early metal's d and 0.7 for a metal's p."}, "notes": ["Our DFT code projects the states on free atoms' orbitals, made orthogonal by Löwdin's method, and our own script averages over energy, so counts and shares are approximate.", "A shell's centre is the mean energy of the middle 80% of its filled states, over all its element's atoms, and its marks are the means around their 10% and 90% points. Its count includes its share of the bonds, so a formally empty shell has one too.", "Energies are from the Fermi level, and states are counted down to −17 eV. A shell may have gaps between its marks, so its centre is a mean and needn't be a level. Weight in a distant band can pull a mark far out, and the centre too.", "Densities of states are of both spins, and are converged to about 5%, except beside narrow peaks and in dips. Those at the Fermi level are averaged over about 0.1 eV, so beside a steep edge they take in its tail.", "The rest of the states lies in shells that aren't named, such as most elements' outer s, or in no orbital, as between the atoms. Most metals' empty p shells aren't projected on, so their neighbours' counts and shares take in part of that weight.", "The d shell of Y is wide enough to take in part of the neighbours' states, so its weight in the filled states and at the Fermi level can be too high.", "These states are calculated without spin–orbit coupling, which would split In 5p and Te 5p."], "values": {"filled_shells": {"Y 4d": {"electrons_per_atom": 1.9, "centre_eV": null, "lower_mark_eV": null, "upper_mark_eV": -1.5}, "In 5s": {"electrons_per_atom": 1.4, "centre_eV": -5.5, "lower_mark_eV": -10.1, "upper_mark_eV": -0.3}, "In 5p": {"electrons_per_atom": 1.5, "centre_eV": null, "lower_mark_eV": null, "upper_mark_eV": -2.5}, "Te 5s": {"electrons_per_atom": 1.7, "centre_eV": -11.67, "lower_mark_eV": -12.1, "upper_mark_eV": -10.8}, "Te 5p": {"electrons_per_atom": 4.6, "centre_eV": -3.18, "lower_mark_eV": -4.8, "upper_mark_eV": -2.0}}, "states_at_the_fermi_level_per_eV_per_atom": 0.36, "mean_states_per_eV_per_atom_in_ranges_from_the_fermi_level": {"−1.5 to 0 eV": 0.1, "−0.3 to 0 eV": 0.27, "0 to 0.3 eV": 0.4, "0 to 1.5 eV": 0.48}, "shares_at_the_fermi_level_percent": {"Y 4d": 31, "In 5s": 28, "Te 5p": 26, "Te 5s": 6, "In 5p": 5, "the rest": 5}, "states_at_the_fermi_level_per_eV_per_atom_of_its_element": {"Y 4d": 0.38, "In 5s": 0.68, "In 5p": 0.12, "Te 5s": 0.036, "Te 5p": 0.16}}, "structure": {"origin_choice": 2, "cell": {"a": 12.641}, "sites": [["Y", "16c", 0, 0, 0], ["In", "8b", 0.375, 0.375, 0.375], ["Te", "32e", 0.2427, 0.2427, 0.2427]], "relaxed_in": "r²SCAN+rVV10", "starting_structure": "a calculated one from the Alexandria database"}, "ground_state": {"method": "r²SCAN+rVV10", "program": "our DFT code", "energy_above_hull_meV_per_atom": 81, "magnetic_order": "none"}, "notes_on_the_results": {"notes": ["Part of Y 4d lies far down, among the s bands, which pull its lower mark down to −9.8 eV, and can pull its centre too, which comes out at −3.60 eV, so neither is given as a value.", "Part of In 5p lies far down, among the s bands, which pull its lower mark down to −11.6 eV, and can pull its centre too, which comes out at −5.33 eV, so neither is given as a value.", "Within 1.5 eV of the Fermi level the density of states, per eV and atom and averaged over about 0.1 eV, is highest (0.86) at +1.15 eV. Within 1.5 eV of the Fermi level it is lowest (0.019) at −1.25 eV."]}, "run_times": {"this_property": ["Our DFT code, r²SCAN+rVV10 single point with density of states (14 atoms, 5×5×5 k-mesh, 9×9×9 k-mesh for the density of states): 61 s on 16 vCPUs (Intel Xeon)."]}}